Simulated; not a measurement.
{"formula": "Cs3AuPo", "space_group": "P6_3/m", "property": "optical response and colour of a metal", "method": {"name": "r²SCAN+rVV10", "program": "dft", "known_error": "In our tests on 21 metals, its reflectance near 633 nm missed the measured one by 4 percentage points in the median, but by 19 to 28 in copper, TiN and AuAl₂, and in an earlier test by 38 in VN."}, "notes": ["The spectrum is that of independent particles, without local fields or spin–orbit coupling. The free electrons' damping isn't calculated, but taken as 0.1 eV. The transitions between bands are smeared by 0.1 eV, and their lifetimes, which would smooth peaks and dips, are left out.", "A reflectance is a flat surface's at normal incidence, and the colour is that of its mirror reflection in daylight. They and ε are means over polarisations. The film is free-standing and has that mean ε, and the sunlight is AM1.5G. The sphere is far smaller than the wavelength, and a value for a range is a mean over photon energy. The dip is the lowest clear local minimum from 390 to 750 nm, and its place is only rough.", "The lowest plasmon is taken as the first energy at which ε₁ rises through zero with an ε₂ under 2, or under 5 if that zero is sharp. The strongest peak of energy loss can lie far higher.", "The remaining notes are on the crystal's structure and ground state.", "Nearly all the compounds of Po from which the hull is built are copies of like elements' compounds, so a missing competing phase is likelier than usual."], "caution": "Some of these results are doubtful; see the notes after them.", "structure": {"cell": {"a": 10.068, "c": 5.436}, "sites": [["Cs", "6h", 0.3711, 0.077, 0.25], ["Au", "2a", 0, 0, 0.25], ["Po", "2c", "1/3", "2/3", 0.25]], "relaxed_in": "r²SCAN+rVV10", "starting_structure": "a guess, made by putting other elements into another crystal's structure, with its cell estimated from like compounds, by learned potentials and a fit to DFT's volumes"}, "values": {"unscreened_plasma_energy_of_free_electrons_eV": 2.04, "least_unscreened_plasma_energy_over_polarisations_eV": 0.64, "polarisation_of_plasmon_and_onset": "along c", "lowest_plasmon_eV": 1.67, "interband_onset_eV": null, "width_of_clear_window_above_plasmon_eV": 0.6, "reflectance_percent": {"450 nm": 18, "550 nm": 15, "633 nm": 12, "650 nm": 11}, "permittivity_at_633_nm": {"ε1": 4.3, "ε2": 0.67}, "dip_in_reflectance": {"wavelength_nm": 670, "reflectance_percent": 11}, "interband_ε2": {"0.5 eV": 1.1, "0.75 eV": 0.11, "1 eV": 0.6, "1.25 eV": 0.42, "1.5 eV": 0.31, "2 eV": 0.65, "3 eV": 2.8, "5 eV": 3.7}, "colour_CIELAB": {"L*": 46, "a*": -5, "b*": -7, "C*": 9}, "sunlight_absorbed_by_an_opaque_piece_percent": 75, "daylight_through_a_10_nm_film_percent": 86, "width_of_hyperbolic_range_eV": 1.01, "absorption_of_a_small_sphere_in_water_um2_per_um3": {"400 to 700 nm": 5.5, "700 to 1350 nm": 13}, "mean_interband_ε2_from_800_to_2500_nm": 0.38}, "ground_state": {"method": "r²SCAN+rVV10", "program": "dft", "energy_above_hull_meV_per_atom": 24, "magnetic_order": "none"}, "notes_on_the_results": {"notes": ["The free electrons' plasma energy is 2.04 eV (0.6 across c and 3.4 along c). The plasmon is given for light polarised along c, where the crystal conducts best. With the transitions between bands, the lowest plasmon lies at 1.67 eV, where that polarisation's ε₁ rises through zero and ε₂, with the free electrons' part, is 0.50. By axis, the lowest plasmons are: 0.57 eV (a zero at 0.10 eV is too damped) across c and 1.67 eV along c.", "Up to 8 eV, the mean ε₂ of the transitions between bands has local peaks of 0.77 at 1.1 eV, 5.9 at 4.5 eV and 4.9 at 5.4 eV. For light polarised along c, the ε₂ of the transitions between bands is already over 1 at 0.3 eV, the lowest energy that is looked at, so no onset is given. But it falls under 1 higher up. Counting only energies below 5 eV, it stays there longest from 0.49 eV, and that stretch ends at 2.28 eV. It stays under 1 from the plasmon up to 2.28 eV, which is a clear window of 0.60 eV.", "At 633 nm, by axis, ε is 5.6 + 0.78i across c and 1.6 + 0.46i along c. Depending on the polarisation, it reflects 17% across c and 2% along c, a contrast of 14 points by the unrounded values.", "Between 0.5 and 5 eV, a small sphere of it in water absorbs with its most prominent peak at 1.31 eV, where its cross-section for each volume is 56 μm² per μm³ and ε is −3.4 + 0.83i for the polarisation that absorbs most. The sphere's plasmon needs ε₁ near −3.5 and a small ε₂.", "From 0.59 eV to 1.60 eV the crystal is hyperbolic: ε₁ is negative for one polarisation and positive for another, and in both larger in size than ε₂. The loss matters least at 0.79 eV, where ε is 3.3 + 0.19i across c and −17 + 2.5i along c. Its lower end is set by the positive ε₁, and just beyond it ε is 0.21 + 0.32i across c. Its upper end is set by the negative ε₁, and just beyond it ε is −0.47 + 0.51i along c.", "r²SCAN+rVV10 puts the filled d bands of Au too high, so any transitions from them begin too low, in a true metal by some tenths of an eV. Its free electrons move almost only along one direction. Such a metal often opens a gap by a Peierls distortion, which needs a larger cell or less symmetry than the relaxation allows.", "The remaining notes are on the crystal's structure and ground state.", "The crystal's relaxation began in space group P2_1/m with 10 atoms in the primitive cell, and ended within 0.03 Å of the higher symmetry of space group P6_3/m."]}, "run_times": {"this_property": ["r²SCAN+rVV10 single point with independent-particle optics (10 atoms, 120 k-points, 123 empty bands, k·p interpolation between the k-points): 33 min on 16 vCPUs (Intel Xeon)."]}}